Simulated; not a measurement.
{"subject": "Diffusion of one O adatom on monolayer 1T-HfSe₂", "series": ["Adatoms on monolayer 1T-HfSe₂, in which the adatom changes", "O adatoms on free-standing monolayers, in which the monolayer changes"], "substrate": "The cell has Hf₁₆Se₃₂ and one adatom, in 15.02 × 15.02 Å at 60°, and is 18.6 Å high. The sheet is free-standing, with no atom held, and its unstrained r²SCAN+rVV10 lattice constant is 3.755 Å. The clean slab was relaxed in each semilocal method, also from one random shake, which found nothing lower by over 0.02 eV.", "method": {"r²SCAN+rVV10": "Plane-wave PAW in the DFT code, with a cutoff of 570 eV (the middle of a smooth one), 2 × 2 k-points centred on Γ, Gaussian smearing of 0.01 eV extrapolated to zero, and a dipole correction. Spin is collinear, with a free moment. Each site and saddle is converged to 0.03 eV/Å on DFT's own forces, and each saddle's DFT curvature along its path is negative or nearly zero, unless a doubt says otherwise. Forces had an SCF tolerance of 1e-6 eV an atom, which is looser than the default. Each energy had the default, and the program's search for lower electronic states.", "rev-vdW-DF2": "Converged in the same way at its own lattice constant (-0.1%), with a cutoff of 510 eV. Its points began at r²SCAN+rVV10's, and it had no search of its own for other sites or paths.", "PBEsol": "Converged in the same way at its own lattice constant (-1.2%), with a cutoff of 510 eV. Its points began at r²SCAN+rVV10's, and it had no search of its own for other sites or paths.", "HSE06+D3(BJ)": "Single points on r²SCAN+rVV10's structures, at 510 eV, with the search for lower electronic states. D3 has its published weights, under which its coefficients can jump along a path, so the barriers are HSE06's without it. Only each route's highest saddle was repeated.", "search": "The learned potential PET-MAD-S v1.6.0, corrected to this case's 37 r²SCAN+rVV10 points, proposed the structures. From 8 unlike places it found 2 sites and traced 2 paths between sites. Exchange with the surface's atoms isn't covered. Every energy here is DFT's, but which sites a saddle joins, and the stability of each point in other directions, rest on that corrected potential.", "left_out": "The energies have no zero-point or thermal part, and no spin–orbit coupling. The cell is neutral, and the surface has no defects but those named."}, "known_errors": ["Against 87 measured barriers on flat faces, mostly of metals, r²SCAN+rVV10's median error is 26% (0.08 eV), more often too high than too low, which misses our mark of 20%. Between cases that share an adatom or a substrate and differ by over 0.1 eV, it has the right order in 169 of 186 pairs, with a mean error of 47% of the mean difference. The measurements have errors too, and those of different laboratories sometimes differ severalfold. Only 9 of them aren't on metals (Ge(001), Si(001), TiO2(110), graphene), and there the median error is 31% (0.09 eV), or 26% in PBEsol.", "Against 26 measured adsorption energies of metal atoms, nearly all on metals, r²SCAN+rVV10's median error is 26% (0.53 eV; always guessing the measured median gives 15%), and it binds too strongly in 21. That misses our mark of 10%.", "A harder search from other starts, begun on another potential, was made for 10 random cases of this sort. It changed 1 of 8 barriers by over 0.03 eV (+0.03 eV), and 1 more had a value in only one of the searches. Rearranged structures are only met by chance, and it met one over 0.1 eV below the usual search's lowest in none of those cases. In one its lowest site was 0.4 eV (15%) higher.", "In 5 random cases on sheets, a wider cell changed barriers by a mean of 0.01 eV (2% of their mean size) and at most 0.02 eV, and adsorption energies by a mean of 0.03 eV (1% of their mean size) and at most 0.08 eV. In 1 case the larger cell gave no barrier."], "meanings": "An adsorption energy is from the clean slab and the free atom, and is negative where the atom binds. A barrier for hopping is the highest saddle on the lowest route that was found from the adatom's lowest site to a copy of it, less that site's energy. A structure counts as rearranged, and not as a site, if an atom of the slab has left its place, or if the adatom lies over 2 Å below where it would touch the slab from above (by covalent radii).", "doubts": ["Some of these results are doubtful; see the notes after them."], "energies_eV": {"adsorption energy": {"r²SCAN+rVV10": -3.362, "rev-vdW-DF2": -4.191, "PBEsol": -4.516, "HSE06+D3(BJ)": -2.658}, "adsorption energy in the rearranged structure": {"r²SCAN+rVV10": -4.669}}, "not_found": ["The barrier for hopping in the easiest direction isn't given in r²SCAN+rVV10, rev-vdW-DF2, PBEsol and HSE06, as r²SCAN+rVV10's lowest route runs below the site from which it starts, by 1.00 eV on the corrected potential, so the atom may be trapped on the way. That route's top lies 0.31, 0.36, 0.38 and 0.13 eV above the site."], "agreement_between_methods": ["The adsorption energy spans 1.858 eV among these 4 methods, or 50% of their mean size.", "They agree on the sign of each energy that more than one of them gives."], "sites_and_saddles_in_r²SCAN+rVV10": {"lowest site": {"place": "the site above a chalcogen of the lower plane", "nearest_neighbours_A": "3 Hf at 2.07", "height_over_the_clean_slab's_outermost_atom_A": -0.43, "most_displaced_atom_of_the_slab": "Se, by 0.49 Å", "adatom's_Bader_charge_e": -1.25, "adatom's_Hirshfeld_moment_muB": 0.01, "cell's_moment_muB": 0.5, "atoms_around_the_adatom_A": "O 0.00 0.00 0.00; Hf -1.66 0.96 -0.79; Hf 0.00 -1.92 -0.79; Hf 1.66 0.96 -0.79; Se -2.27 -1.31 0.61; Se 0.00 2.62 0.61; Se 2.27 -1.31 0.61; Se 0.00 0.00 -2.76"}, "saddle of the hop, whose barrier isn't given": {"energy_over_the_lowest_site_eV": 0.308, "nearest_neighbours_A": "1 Hf at 2.00, 1 Hf at 2.05, 1 Hf at 2.34", "height_over_the_clean_slab's_outermost_atom_A": -0.51, "most_displaced_atom_of_the_slab": "Se, by 0.79 Å", "adatom's_Bader_charge_e": -1.24, "adatom's_Hirshfeld_moment_muB": 0.03, "cell's_moment_muB": 0.47, "highest_filled_and_lowest_empty_level_at_the_sampled_k_points_from_the_vacuum_eV": {"HSE06+D3(BJ)": [-6.08, -5.88]}, "adatom's_rough_share_of_the_motion_along_the_path": 0.2, "atoms_around_the_adatom_A": "O 0.00 0.00 0.00; Hf 1.70 0.62 -0.85; Hf -1.75 0.69 -0.82; Hf -0.06 -2.22 -0.73; Se -0.41 2.48 0.73; Se -0.07 -0.46 -2.72; Se 2.11 -1.66 0.71; Se -2.23 -1.58 0.65; Se 3.63 1.81 0.56; Se 1.83 2.72 -2.55"}, "rearranged structure": {"energy_over_the_lowest_site_eV": -1.307, "nearest_neighbours_A": "1 Hf at 2.06, 1 Hf at 2.08, 1 Hf at 2.13", "height_over_the_clean_slab's_outermost_atom_A": -0.97, "most_displaced_atom_of_the_slab": "Se, by 2.35 Å, with its neighbours 1 Se at 2.33, 1 Hf at 2.62 Å", "adatom's_Bader_charge_e": -1.33, "adatom's_Hirshfeld_moment_muB": 0.0, "highest_filled_and_lowest_empty_level_at_the_sampled_k_points_from_the_vacuum_eV": {"r²SCAN+rVV10": [-5.93, -4.88]}, "atoms_around_the_adatom_A": "O 0.00 0.00 0.00; Hf -1.61 -1.05 -0.72; Hf 0.11 1.97 -0.67; Hf 1.86 -1.01 -0.26; Se 0.25 -2.23 -2.17; Se 2.16 -0.30 2.24; Se -1.79 1.09 -2.33; Se 2.10 0.97 -2.12; Se -3.52 -0.05 0.89; Se -1.70 3.13 0.89; Se -1.70 -3.21 0.88; Se 1.98 3.18 0.89; Se 2.00 -3.43 0.98"}}, "clean_surface": {"band_edges_on_a_Γ_centred_3x3_mesh_from_the_vacuum_eV": {"r²SCAN+rVV10": [-5.9, -4.94], "HSE06+D3(BJ)": [-6.1, -4.78]}, "the_same_at_the_k_points_of_the_adatom's_runs,_which_can_miss_the_edges": {"r²SCAN+rVV10": [-5.9, -4.95], "HSE06+D3(BJ)": [-6.1, -4.78]}}, "free_atom": {"moment_muB": {"r²SCAN+rVV10": 2.0, "rev-vdW-DF2": 2.0, "PBEsol": 2.0, "HSE06+D3(BJ)": 2.0}}, "notes_on_the_results": {"doubts": ["The search met a structure in which the atom has gone beneath the surface, or displaced or reacted with its atoms, and which is 1.31 eV lower in r²SCAN+rVV10. So any barriers are those of a metastable adatom, and the barrier to that structure, which wasn't calculated, may be lower.", "In r²SCAN+rVV10 the lowest site and saddle of the hop have partly filled or nearly touching levels, so the energy and moment there may depend on the cell and the k-mesh, and no polaron was sought.", "For the lowest site, the program warned in HSE06+D3(BJ) that the state's uneven filling of the k-points may be an artefact of exact exchange.", "In HSE06+D3(BJ) the lowest site has partly filled or nearly touching levels, so the energy and moment there may depend on the cell and the k-mesh, and no polaron was sought."]}, "run_times": ["r²SCAN+rVV10 scan of a sheet's lattice constant in the DFT code (3 atoms): 20 s on 8 vCPUs (AMD EPYC).", "r²SCAN+rVV10 relaxation of a clean slab (48 atoms): 264 s on 16 vCPUs (AMD EPYC).", "search for sites and paths on the learned potential PET-MAD-S v1.6.0 (49 atoms): 102 s on 8 vCPUs (Intel Xeon).", "r²SCAN+rVV10 single points that steer the search in the DFT code, 6 runs (49 atoms): 14 to 26 s each on one H100.", "search for sites and paths on the learned potential PET-MAD-S v1.6.0, corrected to the DFT points so far, 4 runs (49 atoms): 101 to 311 s each on 8 vCPUs (AMD EPYC, Intel Xeon).", "r²SCAN+rVV10 points that settle a minimum, and its search for lower states, in the DFT code, 3 runs (49 atoms): 44 to 112 s each on one H100.", "r²SCAN+rVV10 points that settle a saddle, and its search for lower states, in the DFT code, 2 runs (49 atoms): 77 to 95 s each on one H100.", "r²SCAN+rVV10 single point of a clean slab, with the search for lower states, in the DFT code (48 atoms): 337 s on 16 vCPUs (AMD EPYC).", "r²SCAN+rVV10 states of a free atom in the DFT code (1 atoms): 51 s on 8 vCPUs (AMD EPYC).", "r²SCAN+rVV10 single point of a clean slab, for its band edges, in the DFT code (48 atoms): 9 s on one H200.", "rev-vdW-DF2 scan of a sheet's lattice constant in the DFT code (3 atoms): 25 s on 8 vCPUs (AMD EPYC).", "rev-vdW-DF2 relaxation of a clean slab, 2 runs (48 atoms): 17 to 152 s each on 16 vCPUs (AMD EPYC).", "rev-vdW-DF2 single point of a clean slab, with the search for lower states, in the DFT code (48 atoms): 140 s on 16 vCPUs (AMD EPYC).", "rev-vdW-DF2 states of a free atom in the DFT code (1 atoms): 38 s on 8 vCPUs (AMD EPYC).", "rev-vdW-DF2 points that settle a minimum, and its search for lower states, in the DFT code (49 atoms): 37 s on one H100.", "rev-vdW-DF2 points that settle a saddle, and its search for lower states, in the DFT code (49 atoms): 62 s on one H100.", "PBEsol scan of a sheet's lattice constant in the DFT code (3 atoms): 18 s on 8 vCPUs (AMD EPYC).", "PBEsol relaxation of a clean slab, 2 runs (48 atoms): 10 to 121 s each on 16 vCPUs (AMD EPYC).", "PBEsol single point of a clean slab, with the search for lower states, in the DFT code (48 atoms): 131 s on 16 vCPUs (AMD EPYC).", "PBEsol states of a free atom in the DFT code (1 atoms): 16 s on 8 vCPUs (AMD EPYC).", "PBEsol points that settle a minimum, and its search for lower states, in the DFT code (49 atoms): 41 s on one H100.", "PBEsol points that settle a saddle, and its search for lower states, in the DFT code (49 atoms): 52 s on one H100.", "HSE06+D3(BJ) single point of a clean slab, with the search for lower states, in the DFT code (48 atoms): 53 s on one H200.", "HSE06+D3(BJ) states of a free atom in the DFT code (1 atoms): 41 s on 8 vCPUs (AMD EPYC).", "HSE06+D3(BJ) single point of a clean slab, for its band edges, in the DFT code (48 atoms): 15 s on one H200.", "HSE06+D3(BJ) single points, with the search for lower states, in the DFT code (49 atoms): 129 s on one H100."]}